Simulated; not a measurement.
{"formula": "KFe2As2", "space_group": "I4/mmm", "property": "relaxed structure and formation energy", "method": {"name": "r²SCAN", "program": "dft", "known_error": "On compounds other than oxides and halides in our tests, it missed measured formation enthalpies by 0.06 eV per atom and volumes by 1.6% on average. Its competing phases and elements may have used any of our builds. Put on one zero, their energies agreed within 0.13 meV per atom in nine of ten, but about one magnetic run in fifty ended in another state."}, "notes": ["A learned potential took the relaxation's first steps, and DFT finished it. No distortion of lower symmetry was looked for, except any that an order of spins or orbitals brings, so the crystal may be unstable against one.", "The hull is built from a list of measured and predicted phases of these elements, in the same method. Most of those were relaxed by a learned potential and then loosely by DFT, which in a few left the potential's cell as it was.", "In our tests the cohesive energies of 22 transition metals missed by 0.4 eV per atom on average, and a compound carries its elements' errors in proportion.", "The formation energy is relative to bcc K, ferromagnetic bcc Fe and black As (not its usual form).", "Our list of phases has no other structure of this formula, so none was compared.", "r²SCAN puts the magnetic metals Cr, Fe and Co too low in energy beside many of their compounds, so one that has been made can seem unstable, most of all where that element is among its competing phases. In our tests, the formation energies of CoSb, Co₂P, Zr₂Co, HfCo₂, FeGe, FeSi and Cr₃Si lay about 0.1 to 0.2 eV per atom above measured ones, but those of Pt's alloys with Cr or Fe (CrPt₃, FePt, FePt₃ and Fe₃Pt) lay about as far below.", "Its gap is called direct or indirect in the zone of the magnetic cell, which is 4 times as large as the crystal's primitive cell and folds its bands.", "In square sheets of Fe in tetrahedra, r²SCAN gives moments that are too large, and often a gap. Real crystals with such sheets are mostly metals, with smaller moments or, as in FeSe and LiFeAs, no magnetic order.", "r²SCAN can choose the wrong magnetic order, or give one to a crystal that really has none."], "caution": "Some of these results are doubtful; see the notes after them.", "values": {"formation_energy_eV_per_atom": -0.397, "energy_above_hull_meV_per_atom": 0, "cohesive_energy_eV_per_atom": 3.58, "band_gap_eV": 0.12, "gap_is_direct": false, "least_direct_gap_eV": 0.38, "density_g_per_cm3": 4.62, "volume_Å3_per_atom": 21.63, "magnetic_order": "antiferromagnetic", "kind_of_order_is_decided_in_this_method": true, "net_moment_μB_per_formula_unit": 0.0, "dimensions_of_bonding": 3, "is_polar": false, "nearest_neighbours_Å": {"Fe–As": 2.43, "K–As": 3.47}, "neighbours": {"K": "8 As at 3.47 Å [KAs₈ cube]", "Fe": "4 As at 2.43 Å and 4 Fe at 2.78 Å [FeAs₄ tetrahedron]", "As": "4 Fe at 2.43 Å and 4 K at 3.47 Å"}, "shortest_distances_of_other_pairs_Å": {"K–K": 3.93}, "lowest_mixture_of_other_formulas": [{"formula": "KFe4As2", "space_group": "R-3m", "share_of_atoms": 0.7, "formation_energy_eV_per_atom": -0.245, "structure_is_from": "Alexandria"}, {"formula": "K3As7", "space_group": "Pbca", "share_of_atoms": 0.2, "formation_energy_eV_per_atom": -0.462, "structure_is_from": "the Materials Project"}, {"formula": "K2As3", "space_group": "Fmmm", "share_of_atoms": 0.1, "formation_energy_eV_per_atom": -0.542, "structure_is_by_analogy": true}], "energy_above_that_mixture_meV_per_atom": -79}, "structure": {"cell": {"a": 3.928, "c": 14.02}, "sites": [["K", "2a", 0, 0, 0], ["Fe", "4d", 0, 0.5, 0.25], ["As", "4e", 0, 0, 0.3516]], "relaxed_in": "r²SCAN", "before_relaxation": {"source": "a calculated one from the Materials Project", "space_group": "I4/mmm", "cell": {"a": 3.616, "c": 14.885}, "sites": [["K", "2a", 0, 0, 0], ["Fe", "4d", 0, 0.5, 0.25], ["As", "4e", 0, 0, 0.3542]]}}, "measured": ["The measured bulk modulus is 40 GPa, at room temperature, by x-ray diffraction under pressure, on a powder (Tafti et al., arXiv:1403.0110, 2014).", "The measured slope of the bulk modulus with pressure is 6.1, at room temperature, by x-ray diffraction under pressure, on a powder (Tafti et al., arXiv:1403.0110, 2014).", "The measured Debye temperature is about 224 K, from the low-temperature heat capacity, on a single crystal (Bud'ko et al., arXiv:1212.1034, 2012).", "The measured resistivity is about 300 μΩ cm, in the basal plane, at room temperature, by a four-probe measurement, on a single crystal (Liu et al., arXiv:1304.2689, 2013).", "The measured superconducting critical temperature is 3.4 K, by thermal expansion, on a single crystal (Burger et al., arXiv:1303.6822, 2013).", "The measured Sommerfeld coefficient is 94 mJ/K² per mole of formula units, from the heat capacity, on a single crystal (quoted by Richard et al., arXiv:1807.00193, 2018).", "The measured isomer shift of its Fe atoms is 0.311 mm/s, against α-iron at room temperature, at 296 K, by Mössbauer spectroscopy, on a mosaic of single crystals (Bud'ko et al., arXiv:1701.04104, 2017).", "The measured quadrupole splitting of its Fe atoms is 0.113 mm/s, at 296 K, by Mössbauer spectroscopy, on a mosaic of single crystals (Bud'ko et al., arXiv:1701.04104, 2017)."], "notes_on_the_results": {"notes": ["Through its 4 As, Fe shares edges with 4 Fe, and corners with 4 Fe (Fe–As–Fe 108°). That count leaves out K.", "The relaxed crystal is itself among the listed phases, one from our own calculations.", "In its magnetic order, a distortion strains the crystal by up to 1.7% and shifts atoms by up to 0.06 Å, which is averaged out in the structure that is given."]}, "run_times": {"relaxation_and_ground_state": ["r²SCAN single point, 30 runs: from 6 s (5 atoms, 512 k-points, light settings) to 35 s (20 atoms, 32 k-points, spin-polarised) on 4 vCPUs (AMD EPYC), summing to 7.7 min.", "r²SCAN single point, 12 runs (spin-polarised): from 7 s (10 atoms, 256 k-points, light settings) to 23 s (20 atoms, 144 k-points, light settings) on 16 vCPUs (AMD EPYC), summing to 2.7 min.", "r²SCAN relaxation, 2 runs (5 atoms, 400 k-points, spin-polarised): 27 s (9 steps) and 36 s (7 steps) on 4 vCPUs (AMD EPYC).", "r²SCAN relaxation, 7 runs (spin-polarised): from 10 s (5 atoms, 400 k-points, 2 steps) to 69 s (20 atoms, 120 k-points, 8 steps) on 16 vCPUs, summing to 4.1 min.", "r²SCAN relaxation, 4 runs (10 atoms, 200 k-points, spin-polarised): from 33 s (2 steps) to 1.8 min (9 steps) on 16 vCPUs (AMD EPYC), summing to 4.0 min.", "r²SCAN single point (10 atoms, 200 k-points, spin-polarised, light settings): 21 s on 4 vCPUs (AMD EPYC).", "r²SCAN single point (20 atoms, 128 k-points, spin-polarised, light settings): 68 s on 16 vCPUs (AMD EPYC).", "r²SCAN single point with band energies, 2 runs (20 atoms, 120 k-points, spin-polarised): 26 s (bands at 40 k-points) and 47 s (bands at 75 k-points) on 16 vCPUs (AMD EPYC).", "Together these used 4.1 vCPU-hours."]}}